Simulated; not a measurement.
{"material": "amorphous Sn₅₄Ga₂₃In₁₄Zn₉ oxide", "nominal_atomic_percent": {"Ga": 8.44, "In": 5.14, "O": 63.3, "Sn": 19.82, "Zn": 3.3}, "how_its_cells_were_made": "The learned potential PET-MAD-S 1.6 cooled 6 melts of about 101 atoms (starting temperature 3300 to 3700 K) at 73 to 82 K/ps, with its pressure corrected to DFT's, to 45% of their starting temperature, and then to 300 K in a few ps. VASP, in r²SCAN+rVV10 without spin, then relaxed each glass's atoms and volume at 0 K. Springs kept the hot anions from pairing. So fast a quench leaves more disorder than a real glass has, and the composition may really crystallise or unmix.", "cell": "Number 6 of 6. One cell's values scatter about the glass's.", "atoms_in_the_cell": {"Ga": 9, "In": 5, "O": 64, "Sn": 20, "Zn": 3}, "structure": {"method": "A learned potential's quench, last relaxed in r²SCAN+rVV10 by our DFT code.", "cubic_cell_side_angstrom": 10.708, "positions_angstrom": {"Ga": [[7.54, 6.57, 2.72], [7.3, 0.95, 3.37], [6.41, 4.06, 5.04], [6.47, 0.32, 8.26], [2.35, 8.76, 3.43], [9.16, 2.13, 6.61], [2.73, 5.52, 0.29], [4.09, 9.36, 9.93], [4.92, 7.59, 1.61]], "In": [[4.19, 1.84, 5.06], [7.05, 3.71, 7.99], [9.63, 8.84, 3.46], [1.05, 0.9, 4.67], [2.04, 0.95, 8.13]], "O": [[9.96, 7.55, 5.14], [8.18, 0.64, 7.53], [7.43, 7.6, 4.31], [5.06, 4.98, 4.1], [5.29, 4.96, 8.58], [8.29, 9.48, 9.65], [2.18, 2.64, 4.26], [6.43, 0.55, 1.68], [10.16, 2.34, 5.06], [10.59, 4.77, 9.87], [10.07, 4.91, 5.85], [5.58, 10.37, 6.76], [9.1, 9.82, 1.6], [8.99, 6.14, 7.71], [9.29, 6.94, 2.3], [8.93, 1.28, 10.27], [0.37, 10.31, 10.34], [5.91, 10.12, 9.85], [1.96, 9.39, 7.56], [7.03, 2.8, 3.65], [0.22, 3.99, 3.0], [3.07, 10.42, 3.62], [4.36, 6.48, 0.23], [5.98, 2.0, 8.81], [2.04, 5.67, 4.38], [6.75, 5.5, 6.38], [3.88, 6.09, 6.75], [8.19, 10.28, 4.39], [6.74, 7.03, 9.39], [4.33, 8.27, 8.26], [9.94, 8.96, 7.81], [4.3, 9.34, 1.12], [9.89, 7.41, 10.35], [3.66, 0.27, 9.16], [8.85, 4.3, 1.35], [5.02, 8.08, 5.59], [8.02, 5.1, 4.06], [7.68, 4.41, 9.79], [1.28, 6.48, 0.98], [3.04, 2.72, 8.84], [3.32, 1.36, 0.94], [0.34, 9.76, 4.89], [4.47, 2.2, 3.08], [2.46, 8.19, 5.25], [7.32, 8.11, 6.99], [2.91, 4.27, 1.62], [0.12, 1.05, 7.53], [0.93, 0.92, 2.56], [0.98, 6.73, 7.46], [7.46, 2.91, 6.17], [5.67, 0.08, 4.15], [2.58, 5.38, 9.18], [4.74, 3.35, 6.32], [9.4, 3.32, 8.02], [5.19, 3.55, 0.4], [6.7, 8.17, 1.67], [3.76, 7.51, 3.03], [0.87, 8.79, 2.35], [2.49, 8.36, 10.12], [8.92, 1.59, 2.53], [0.5, 2.48, 0.51], [6.21, 5.69, 1.8], [2.92, 0.63, 6.16], [1.59, 3.93, 6.9]], "Sn": [[5.69, 6.86, 7.56], [0.96, 4.16, 4.91], [8.58, 7.74, 8.76], [7.28, 9.78, 0.64], [3.79, 6.41, 4.75], [10.69, 4.96, 7.87], [9.66, 0.03, 8.8], [1.83, 2.66, 2.01], [0.59, 8.4, 6.39], [6.08, 5.3, 10.51], [4.47, 0.31, 2.33], [10.13, 5.73, 0.88], [8.96, 3.47, 3.18], [4.43, 2.0, 10.09], [0.79, 8.46, 0.37], [10.19, 0.84, 1.14], [8.52, 6.3, 5.68], [3.48, 4.3, 7.68], [3.71, 9.42, 6.54], [6.69, 9.28, 5.3]], "Zn": [[2.5, 7.24, 8.52], [4.86, 3.99, 2.35], [9.29, 3.24, 10.16]]}}, "density": {"method": "The volume that VASP's r²SCAN+rVV10 gave after the learned potential's quench.", "known_error": "It was 4% from the measured density (root mean square) in 45 oxide glasses and dense films.", "g_per_cm3": 6.49}, "thermal_conductivity": {"method": "Calculated by the harmonic theory of Allen and Feldman, in r²SCAN+rVV10 without spin, by our plane-wave PAW DFT code. That relaxed the cell's atoms again at its volume, to 0.003 eV/Å, and found its force constants by perturbation theory, at 500 eV and Γ. They were interpolated to 4×4×4 wavevectors, with the long-ranged forces of the Born charges. A mode's diffusivity sums its couplings to the others by the heat flux, and we gave that sum's delta function a Gaussian's standard deviation of 1.1 meV, which is four spacings of the lower half of the modes. The modes have Bose–Einstein statistics, and the structure is frozen at every temperature. Anharmonicity, the long free paths of sound waves, any electrons' heat and a film's interfaces are left out.", "known_error": "It usually reads low, and it failed its check on films. For about 55 bulk oxide glasses at room temperature, it gave a median 0.8 of the measured value, and 0.65 to 1.1 for eight in ten. About a quarter of those were measured as diffusivities, which we multiplied by our own heat capacities. For 19 oxide and nitride films the median was 0.8 too, but that range was 0.5 to 1.6, and it predicted the changes between one laboratory's films no better than assuming none. In–Zn and In–Ga–Zn oxides read 0.45 to 0.75, and no oxide of Hf or Zr could be checked. Other temperatures are nearly unchecked, and the cold values can be much lower still, as Si₃N₄'s was at 100 K.", "at_300_k_w_per_m_k": 0.876, "along_x_y_and_z_at_300_k_w_per_m_k": [0.864, 0.84, 0.925], "by_temperature_w_per_m_k": {"100 K": 0.468, "150 K": 0.629, "200 K": 0.741, "250 K": 0.82, "300 K": 0.876, "400 K": 0.945, "500 K": 0.983, "600 K": 1.01}}, "dielectric_response": {"method": "Perturbation theory in r²SCAN+rVV10 by our DFT code, on a shifted 2×2×2 mesh, with the ions' part from the harmonic modes at Γ. One soft mode can dominate that part in a cell.", "known_error": "These weren't themselves checked against measurements. In 356 oxide cells both constants were a median 2% above those of a method in VASP, whose static constant erred by about 25% against measured oxides. That one was 1.6 to 1.8 times too high for five of nine films with much La or Zr, and only 0.4 to 0.6 of the four highest measured constants, those of Nb₂O₅, SrTa₂O₆, LaLuO₃ and a bismuth borate.", "electronic_dielectric_constant": 4.24, "static_dielectric_constant": 17.5, "mean_born_charges_e": {"Ga": 3.14, "In": 3.35, "O": -2.09, "Sn": 4.09, "Zn": 2.31}}, "run_times": ["r²SCAN+rVV10 relaxation, perturbation theory with a field and Allen–Feldman sums in our DFT code (101 atoms): 612 s on 16 vCPUs (AMD EPYC)."]}